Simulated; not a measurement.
{"what": "The passage of one Fe atom through monolayer 1T-PtSe₂ with two Se vacancies, one in each face and as close as they can be.", "series": ["Metals through monolayer 1T-PtSe₂ with two Se vacancies, one in each face and as close as they can be (the metal changes)", "Fe through openings in monolayer 1T-PtSe₂ (the opening changes)", "Fe through sheets with two chalcogen vacancies, one in each face and as close as they can be (the sheet changes)"], "method": "Plane-wave PAW DFT in our DFT code, with a smooth cutoff about 570 eV, Gaussian smearing of 0.01 eV, a dipole correction and a search for lower electronic states at each minimum and top. Structures, and every value that names no other method, are from r²SCAN+rVV10 on Γ alone, at its own lattice constant. The values of HSE06+rVV10, rev-vdW-DF2, RPBE are single points at those structures, and not their own minima or saddles. HSE06's rVV10 has our DFT code's own fitted damping. RPBE has no dispersion. Each value under energies includes the change that r²SCAN+rVV10 gave on a Γ-centred 3×3 k-mesh. The periodic cell is neutral, with one guest, and the sheet free-standing, with no substrate, metal film or field. Energies are static, with no zero-point or thermal terms, and with collinear spin and no spin–orbit coupling.", "search": "The learned potential PET-MAD-S 1.6 proposed the structures: it dropped the atom on up to ten spots of each face (or of one, where they're alike) and put it at 16 random places in the sheet, all within 3.4 Å of the defect's middle, and relaxed 12 ways through, of which 2 had their minima relaxed in DFT. The minima and tops given here were then relaxed in r²SCAN+rVV10, with every atom free and the cell fixed, the tops by a climbing elastic band. The atom was also dropped into the widest channel, and straight over the potential's best landing, in r²SCAN+rVV10 itself. The path is the lowest over all those hops, which may be joined through copies by symmetry. Hops that looked far lower than the highest weren't climbed. No path was tried on which the atom stays behind in place of one of the sheet's, so a lower route may exist.", "lab_check": "The barriers are unchecked, as we found no measured one for a metal's passage through a known opening. Against related measurements, mostly on supported sheets or bulk crystals, r²SCAN+rVV10 missed two of our marks. Taking a top under the free atom's energy plus 0.3 eV as passable, it gave 4 of 5 reported outcomes (3 of them inferred with DFT's help), but not the only one that was blocked, Au at bilayer silica. For K on graphene it gave a binding 46% (0.46 eV) stronger, and a height just over 7% lower, than those on graphite, against marks of 25% and 7%. It met our marks on 6 bond lengths in graphene's holes (1.2% off on average; 4 are EXAFS fits of N-doped carbon powders) and on adatoms' sites and magnetism (5 of 6 right, but not Co's site).", "known_errors": "The search can miss a lower path or minimum. A second one, with other random starts and twice the effort, moved 5 of 58 random cases' barriers by over 0.1 eV: one down by 0.4 eV (53%), and four up by 8 to 14%. Another learned potential led DFT to a barrier over 0.1 eV lower in 2 of 27 (by 4 to 5%), and to such a deeper minimum in 1 of 28 (by 7% of its binding). Cells about twice as large moved 10 barriers by 0.05 eV on average (1.5% of their mean, but 45% of the smallest), and their binding energies by up to 7%, though the cases that depend most on the k-mesh weren't among them. In 4 cases VASP, on the same structures, differed by up to 0.02 eV in the barrier (at most 8%) and up to 0.13 eV in the binding energy (29% of that one).", "definitions": "A minimum counts if the guest has pulled none of the sheet's atoms from its place and lies within 4.2 Å of the defect's axis, or else only where no other was found. A landing is the lowest such one that an atom dropped from that side relaxed into, which can lie within the sheet, or at which the proposed paths stopped at over 1.8 Å from the middle on that side, if the way from there has the same top. A barrier is the path's top over that landing, so it leaves out the energy to get away again afterwards. The binding energy is the free atom's and the empty sheet's, less that of the deepest minimum that counts, which needn't lie on the path. A height is over the sheet's middle plane, as that lies about the atom. The solid metal is bcc Fe.", "empty_sheet": {"cell": "Pt16Se30", "unstrained_lattice_constant_A": 3.684, "faces_are_alike": true, "widest_straight_channel_radius_to_the_nuclei_A": 2.01, "cell_moment_muB": {"r²SCAN+rVV10": 0.0, "HSE06+rVV10": 0.0, "rev-vdW-DF2": 0.0, "RPBE": 0.0}, "highest_filled_and_lowest_empty_level_from_the_upper_vacuum_eV": {"r²SCAN+rVV10": [-5.62, -4.86], "HSE06+rVV10": [-5.77, -4.76]}, "about": "This is the lowest form that was found from starts near the plain cut. One whose atoms have hopped to other sites could be lower.", "largest_move_as_the_opening_relaxed_A": 0.13}, "free_atom_moment_muB": {"r²SCAN+rVV10": 4.0, "HSE06+rVV10": 4.0, "rev-vdW-DF2": 4.0, "RPBE": 4.0}, "outcome": "In r²SCAN+rVV10 the opening holds the atom 2.7 eV more tightly than the perfect sheet does, so getting away costs more than passing.", "energies": {"barrier_from_above_eV": {"r²SCAN+rVV10": 0.84, "HSE06+rVV10": 0.99, "rev-vdW-DF2": 0.64, "RPBE": 0.55}, "binding_energy_eV": {"r²SCAN+rVV10": 4.88, "HSE06+rVV10": 4.26, "rev-vdW-DF2": 4.49, "RPBE": 3.74}, "top_over_the_free_atom_eV": {"r²SCAN+rVV10": -4.03, "HSE06+rVV10": -3.26, "rev-vdW-DF2": -3.86, "RPBE": -3.19}, "deepest_minimum_over_the_solid_metal_eV": {"r²SCAN+rVV10": 0.01}, "top_over_the_solid_metal_eV": {"r²SCAN+rVV10": 0.85}, "deepest_minimum_over_an_adatom_on_the_perfect_sheet_eV": {"r²SCAN+rVV10": -2.71, "HSE06+rVV10": -2.76, "rev-vdW-DF2": -2.27, "RPBE": -2.1}, "top_over_an_adatom_on_the_perfect_sheet_eV": {"r²SCAN+rVV10": -1.86, "HSE06+rVV10": -1.77, "rev-vdW-DF2": -1.63, "RPBE": -1.56}}, "agreement": {"barrier_from_above": "The 4 functionals span 0.44 eV (52% of r²SCAN+rVV10's value), and agree on the sign.", "binding_energy": "The 4 functionals span 1.14 eV (23% of r²SCAN+rVV10's value), and agree on the sign.", "top_over_the_free_atom": "The 4 functionals span 0.84 eV (21% of r²SCAN+rVV10's value), and agree on the sign."}, "rates": {"about": "log₁₀ of the passages a second of an atom at the upper landing, by Arrhenius's law with an assumed, and not calculated, attempt frequency of 10¹³ per second. It leaves out getting away on the far side, and the atom's leaving by easier ways.", "at_100_C": {"r²SCAN+rVV10": 1.7, "HSE06+rVV10": -0.4, "rev-vdW-DF2": 4.4, "RPBE": 5.6, "spread_in_decades": 5.9}, "at_400_C": {"r²SCAN+rVV10": 6.7, "HSE06+rVV10": 5.6, "rev-vdW-DF2": 8.2, "RPBE": 8.9, "spread_in_decades": 3.3}}, "landing_from_above": {"height_A": 1.19, "nearest_neighbours_A": {"Pt": [2.4, 2.4, 2.46]}, "guest_hirshfeld_moment_muB": 3.43, "guest_bader_charge_e": 0.79, "largest_move_of_a_sheet_atom_A": 0.15, "cell_moment_muB": {"r²SCAN+rVV10": 4.0, "HSE06+rVV10": 4.0, "rev-vdW-DF2": 4.0, "RPBE": 4.0}, "highest_filled_and_lowest_empty_level_from_the_upper_vacuum_eV": {"r²SCAN+rVV10": [-5.06, -4.55], "HSE06+rVV10": [-5.39, -4.5]}}, "top_of_the_path": {"height_A": 0.09, "nearest_neighbours_A": {"Se": [2.33, 2.36], "Pt": [2.44, 2.49]}, "guest_hirshfeld_moment_muB": 3.4, "guest_bader_charge_e": 1.0, "sheet_bonds_opened": ["Pt–Se from 2.51 to 4.32 Å", "Pt–Se from 2.54 to 3.86 Å"], "sheet_bonds_made": ["Pt–Pt from 3.42 to 2.72 Å", "Pt–Pt from 3.58 to 2.82 Å"], "largest_move_of_a_sheet_atom_A": 1.15, "cell_moment_muB": {"r²SCAN+rVV10": 4.0, "HSE06+rVV10": 4.0, "rev-vdW-DF2": 4.0, "RPBE": 4.0}, "about_the_moments": "On the finer k-mesh r²SCAN+rVV10 gives the cell 2.22 μB, so these moments, and the splitting of any levels, come partly from the coarser one.", "highest_filled_and_lowest_empty_level_from_the_upper_vacuum_eV": {"r²SCAN+rVV10": [-5.45, -5.21], "HSE06+rVV10": [-5.62, -5.08]}, "energy_of_bending_the_sheet_alone_eV": 2.31}, "path": {"about": "From above to below, in r²SCAN+rVV10, without the finer mesh. Energies count from the landing from above, and the images' include the smearing's entropy.", "steps": [{"minimum_eV": 0.0, "height_A": 1.19, "nearest_neighbours_A": {"Pt": [2.4, 2.4, 2.46]}}, {"hop": "climbed", "top_eV": 0.85, "images_height_A": [1.19, 1.21, 1.14, 1.09, 1.1], "images_eV": [0.0, 0.39, 0.85, 0.78, 0.7], "images_cell_moment_muB": [4.0, 4.0, 4.0, 4.0, 4.0]}, {"minimum_eV": 0.7, "height_A": 1.1, "nearest_neighbours_A": {"Se": [2.42, 2.46, 2.69], "Pt": [2.45, 2.56, 2.87]}}, {"hop": "a copy of another by symmetry", "top_eV": 0.86, "images_height_A": [1.1, 0.65, 0.09, -0.3, -0.17, 0.03, -0.28], "images_eV": [0.7, 0.59, 0.86, 0.51, 0.47, 0.31, 0.28], "images_cell_moment_muB": [4.0, 4.0, 4.0, 4.0, 4.0, 4.0, 4.0], "its_dips_relaxed": [{"minimum_eV": 0.58, "height_A": 0.56, "nearest_neighbours_A": {"Se": [2.34, 2.41, 2.68], "Pt": [2.45, 2.5, 2.57]}}]}, {"minimum_eV": 0.28, "height_A": -0.28, "nearest_neighbours_A": {"Pt": [2.37], "Se": [2.37, 2.37, 2.38]}}, {"hop": "climbed", "top_eV": 0.3, "images_height_A": [-0.28, -0.45, -0.52, -0.21, -0.09, 0.28], "images_eV": [0.28, 0.2, 0.23, -0.01, 0.3, 0.28], "images_cell_moment_muB": [4.0, 4.0, 4.0, 4.0, 4.0, 4.0], "its_dips_relaxed": [{"minimum_eV": 0.19, "height_A": -0.42, "nearest_neighbours_A": {"Pt": [2.34], "Se": [2.34, 2.37, 2.39]}}, {"minimum_eV": -0.04, "height_A": -0.11, "nearest_neighbours_A": {"Pt": [2.36], "Se": [2.43, 2.44, 2.44, 2.45]}}]}, {"minimum_eV": 0.28, "height_A": 0.28, "nearest_neighbours_A": {"Pt": [2.37], "Se": [2.37, 2.37, 2.38]}}, {"hop": "climbed", "top_eV": 0.86, "images_height_A": [0.28, -0.03, 0.17, 0.3, -0.09, -0.65, -1.1], "images_eV": [0.28, 0.31, 0.47, 0.51, 0.86, 0.59, 0.7], "images_cell_moment_muB": [4.0, 4.0, 4.0, 4.0, 4.0, 4.0, 4.0], "its_dips_relaxed": [{"minimum_eV": 0.58, "height_A": -0.56, "nearest_neighbours_A": {"Se": [2.34, 2.41, 2.68], "Pt": [2.45, 2.5, 2.57]}}]}, {"minimum_eV": 0.7, "height_A": -1.1, "nearest_neighbours_A": {"Se": [2.42, 2.46, 2.69], "Pt": [2.45, 2.56, 2.87]}}, {"hop": "a copy of another by symmetry", "top_eV": 0.85, "images_height_A": [-1.1, -1.09, -1.14, -1.21, -1.19], "images_eV": [0.7, 0.78, 0.85, 0.39, 0.0], "images_cell_moment_muB": [4.0, 4.0, 4.0, 4.0, 4.0]}, {"minimum_eV": 0.0, "height_A": -1.19, "nearest_neighbours_A": {"Pt": [2.4, 2.4, 2.46]}}], "crosses_this_far_from_the_axis_A": 2.8, "higher_paths_tops_eV": [0.91, 0.93]}, "structures": {"about": "Cartesian positions in Å, from r²SCAN+rVV10, of the guest and of 24 of the sheet's atoms about its way.", "cell": [[14.737, 0.0, 0.0], [-7.368, 12.763, 0.0], [0.0, 0.0, 17.0]], "empty": ["Pt -0.85 1.48 0.00", "Se -0.89 3.64 1.27", "Se -2.71 2.59 -1.27", "Pt 2.74 -4.75 0.00", "Pt 0.85 -1.48 0.00", "Se 2.71 -2.59 1.27", "Se 0.89 -3.64 -1.27", "Pt 2.72 1.57 -0.09", "Se 4.52 0.53 1.29", "Se 2.66 -0.51 -1.37", "Pt 0.90 4.73 -0.05", "Se 2.72 3.66 1.29", "Se 0.89 2.56 -1.37", "Pt 4.55 -1.58 -0.05", "Se 6.43 -2.67 1.27", "Se 4.58 -3.72 -1.37", "Se 6.44 -0.52 -1.33", "Se 4.64 2.68 -1.32", "Se -2.66 0.51 1.37", "Pt -0.90 -4.73 0.05", "Se 0.93 -5.83 1.37", "Pt -2.72 -1.57 0.09", "Se -0.89 -2.56 1.37", "Se -2.72 -3.66 -1.29"], "landing_from_above": ["Fe 0.89 0.51 1.18", "Pt -0.92 1.58 0.01", "Se -0.90 3.77 1.34", "Se -2.82 2.66 -1.35", "Pt 2.75 -4.77 0.00", "Pt 0.91 -1.58 0.01", "Se 2.81 -2.66 1.34", "Se 0.89 -3.77 -1.35", "Pt 2.73 1.57 -0.06", "Se 4.54 0.52 1.31", "Se 2.70 -0.55 -1.35", "Pt 0.91 4.77 -0.03", "Se 2.72 3.68 1.31", "Se 0.87 2.61 -1.35", "Pt 4.59 -1.60 -0.03", "Se 6.45 -2.67 1.30", "Se 4.59 -3.72 -1.35", "Se 6.45 -0.52 -1.33", "Se 4.65 2.69 -1.34", "Se -2.70 0.53 1.34", "Pt -0.92 -4.77 0.03", "Se 0.93 -5.84 1.35", "Pt -2.73 -1.58 0.07", "Se -0.89 -2.61 1.34", "Se -2.72 -3.67 -1.30"], "top_of_the_path": ["Fe 2.27 -1.48 0.02", "Pt -0.85 1.50 -0.08", "Se -0.89 3.66 1.26", "Se -2.74 2.61 -1.31", "Pt 2.83 -4.77 0.14", "Pt -0.05 -1.05 -0.55", "Se 3.12 -2.84 1.76", "Se 1.00 -3.56 -1.23", "Pt 2.63 1.54 -0.24", "Se 4.45 0.53 1.26", "Se 1.87 -0.22 -1.91", "Pt 0.94 4.73 -0.04", "Se 2.77 3.57 1.22", "Se 0.84 2.68 -1.44", "Pt 4.75 -1.69 0.21", "Se 6.67 -2.77 1.44", "Se 4.68 -3.75 -1.20", "Se 6.40 -0.59 -1.26", "Se 4.66 2.66 -1.37", "Se -2.65 0.53 1.32", "Pt -0.85 -4.72 0.06", "Se 0.95 -5.84 1.40", "Pt -2.75 -1.60 0.08", "Se -0.86 -2.51 1.28", "Se -2.69 -3.68 -1.29"]}, "run_times": ["relaxation with r²SCAN+rVV10 in our DFT code (3 atoms): 9 s on 8 vCPUs (AMD EPYC).", "starting structures, relaxed by the learned potential PET-MAD-S 1.6 (46 atoms): 24 s on 4 vCPUs (AMD EPYC).", "r²SCAN+rVV10 relaxations in our DFT code, with searches for lower electronic states, 35 runs (46 to 47 atoms): 107 to 933 s each on 16 vCPUs (AMD EPYC, AMD EPYC 9755, Intel Xeon).", "a search for resting places and paths, by the learned potential PET-MAD-S 1.6 (47 atoms): 868 s on 8 vCPUs (AMD EPYC).", "r²SCAN+rVV10 climbing elastic band in our DFT code, with a search for lower electronic states at its top, 6 runs (47 atoms): 729 to 2,740 s each on 16 vCPUs (AMD EPYC, Intel Xeon).", "single points in our DFT code, with searches for lower electronic states, by r²SCAN+rVV10, rev-vdW-DF2, RPBE, 4 runs (1 to 47 atoms): 644 to 1,430 s each on 16 vCPUs (AMD EPYC, Intel Xeon).", "HSE06+rVV10 single point in our DFT code, started from r²SCAN+rVV10's, with searches for lower electronic states, 2 runs (47 atoms): 38 to 48 s each on one H100.", "single points in our DFT code, with searches for lower electronic states, by r²SCAN+rVV10 (46 atoms): 597 s on 16 vCPUs (Intel Xeon).", "HSE06+rVV10 single point in our DFT code, started from r²SCAN+rVV10's, with searches for lower electronic states, 2 runs (1 to 46 atoms): 14 to 36 s each on one H200.", "r²SCAN+rVV10 relaxation of the solid metal in our DFT code (1 atoms): 21 s on 8 vCPUs (AMD EPYC)."]}